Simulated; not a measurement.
{"formula": "Cu2ZnSiSe3S", "space_group": "Cm", "property": "effective masses", "method": {"name": "r²SCAN without spin–orbit coupling or phonons, as the bare bands' conductivity masses, averaged over each edge's carriers at 300 K", "program": "The DFT code and BoltzTraP2 26.3.1"}, "notes": ["A carrier's mass is the harmonic mean over directions.", "The distance to the next band is the least at one k-point, among the states within 0.1 eV of the edge.", "The remaining notes are on the crystal's structure and ground state.", "r²SCAN puts Cu's and Ag's filled d levels too high, so such a compound's gap is typically 0.6 to 1.1 eV too narrow, and can close."], "caution": "Some of these results are doubtful; see the notes after them.", "values": {"electron_mass_mₑ": 0.17, "electron_masses_by_direction_mₑ": {"along b": 0.16, "at 6° from a": 0.16, "at 6° from the normal to the ab plane": 0.19}, "electron_density_of_states_mass_mₑ": 0.16, "effective_density_of_conduction_states_at_300_K_per_cm3": 1.6e+18, "conduction_bottom_at": "Γ", "distance_to_the_next_conduction_band_eV": 0.86, "hole_mass_mₑ": 0.78, "hole_masses_by_direction_mₑ": {"at 8° from a": 0.57, "at 8° from the normal to the ab plane": 0.82, "along b": 1.1}, "hole_density_of_states_mass_mₑ": 1.3, "effective_density_of_valence_states_at_300_K_per_cm3": 3.8e+19, "valence_top_at": "Γ", "distance_to_the_next_valence_band_eV": 0.0}, "structure": {"cell": {"a": 7.673, "b": 7.729, "c": 6.656, "beta": 124.81}, "sites": [["Cu", "4b", 0, 0.2348, 0], ["Zn", "2a", 0.4852, 0, 0.4802], ["Si", "2a", 0.9982, 0, 0.4817], ["Se", "2a", 0.6319, 0, 0.2302], ["Se", "4b", 0.1196, 0.2372, 0.736], ["S", "2a", 0.1077, 0, 0.2445]], "relaxed_in": "r²SCAN", "starting_structure": "a calculated one from the Open Quantum Materials Database"}, "ground_state": {"method": "r²SCAN", "program": "dft", "energy_above_hull_meV_per_atom": 10, "magnetic_order": "none"}, "notes_on_the_results": {"notes": ["The gap of these bands, 1.01 eV, is well under HSE06's with spin–orbit coupling, 1.76, so a light band's mass is probably too light."], "on_the_method": {"known_error": "These bands' gap is far from HSE06's, which our tests don't cover, and a light band's mass can then be off by a factor of two or more."}}, "run_times": {"this_property": ["r²SCAN single point with band energies (8 atoms, 60 k-points, bands at 109 k-points): 20 s on 4 vCPUs (AMD EPYC).", "r²SCAN single point with band energies, 4 runs (8 atoms, 60 k-points): from 17 s (bands at 293 k-points) to 22 s (bands at 320 k-points) on 16 vCPUs, summing to 74 s.", "BoltzTraP2, band interpolation and Boltzmann transport (8 atoms, 4 bands, 639 irreducible k-points): 10 s on 4 vCPUs (AMD EPYC).", "Together these used 22 vCPU-minutes."]}}